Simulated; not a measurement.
{"formula": "SnO2", "space_group": "P4_2/mnm", "property": "the optical frequencies, with the atoms that move in each", "method": {"name": "lattice dynamics at Γ, starting from the crystal as relaxed in revPBE+D3", "program": "our DFT code", "run_in": "revPBE+D3", "as_run": ["Our DFT code calculated the vibrations at Γ by perturbation theory in revPBE+D3, for the relaxed crystal."], "in_general": "The harmonic frequencies at the zone centre of the primitive cell are calculated in the ground state's own method and magnetic order, for a metal or an insulator. They leave out the longitudinal shift, anharmonicity and the rest of the zone, so they can't show that a crystal is stable. Against 15 or more crystals' measurements, r²SCAN's and HSE06's highest frequency was typically 2 or 3% off, more if soft. Our DFT code gives the force constants, or VASP the forces on displaced atoms, from which our own scripts take them. The scripts impose the crystal's symmetry and the acoustic sum rule, and find the modes."}, "notes": ["Our DFT code calculated the vibrations at Γ by perturbation theory in revPBE+D3, for the relaxed crystal."], "values": {"lowest_optical_vibration_at_Γ_in_cm⁻¹": 89, "highest_vibration_at_Γ_without_the_longitudinal_shift_in_cm⁻¹": 732}, "structure": {"cell": {"a": 4.793, "c": 3.231}, "sites": [["Sn", "2a", 0, 0, 0], ["O", "4f", 0.306, 0.306, 0]], "relaxed_in": "revPBE+D3", "starting_structure": "a measured one from the Crystallography Open Database"}, "notes_on_the_results": {"notes": ["Optical vibrations at Γ in cm⁻¹, each with the element that has the largest share of its kinetic energy: 89 (100% O), 141 (92% Sn), 217 (×2, 81% O), 270 (×2, 94% Sn), 346 (100% O), 440 (79% O), 449 (×2, 100% O), 542 (92% O), 574 (×2, 92% O), 604 (100% O), 732 (100% O). In a polar crystal these are the transverse frequencies.", "Each element's frequency in cm⁻¹, if one of its atoms moved in every primitive cell, all in step, with the other atoms held, as a root mean square over sites and directions: Sn 219 and O 461. That leaves out the forces between an atom and its own copies, the nearest 3.2 Å away, so an atom that moved alone could be far faster. The root mean square of all the frequencies at Γ, with the three acoustic ones as zero, is 397 cm⁻¹."]}, "run_times": {"this_calculation": ["Our DFT code, revPBE+D3 DFPT Γ-point phonons with their ground state (6 atoms, 300 k-points): 24 s on 4 vCPUs (Intel Xeon)."]}}